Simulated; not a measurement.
{"formula": "BiFeCr2O8", "space_group": "C2/m", "property": "effective masses", "method": {"name": "r²SCAN+U without spin–orbit coupling or phonons, as the bare bands' conductivity masses, averaged over each edge's carriers at 300 K", "program": "The DFT code and BoltzTraP2 26.3.1", "known_error": "We have no test on magnets, whose masses depend strongly on the functional and the U."}, "notes": ["A carrier's mass is the harmonic mean over directions.", "The distance to the next band is the least at one k-point, among the states within 0.1 eV of the edge.", "A density-of-states mass is that of one band with both spins which would hold as many carriers.", "The moments are held in their order, which a real crystal may have lost at 300 K. Another order, even of nearly the same energy, can halve or double a heavy mass.", "These masses can depend strongly on the U, and with the same U two codes differed by a quarter in one of our tests. Real carriers in such a crystal may hop as small polarons, which are left out.", "Coordinates of k are in the reciprocal axes of the conventional cell.", "The remaining notes are on the crystal's structure and ground state.", "In our tests on oxides, the gap in r²SCAN with a U missed measured ones by 0.5 eV on average, and was about as often too wide as too narrow.", "r²SCAN+U can choose the wrong magnetic order, or give one to a crystal that really has none."], "caution": "Some of these results are doubtful; see the notes after them.", "values": {"electron_mass_mₑ": 1.8, "electron_masses_by_direction_mₑ": {"at 11° from [101]": 0.92, "along b": 2.9, "at 7° from [10−1]": 5.1}, "electron_density_of_states_mass_mₑ": 2.3, "effective_density_of_conduction_states_at_300_K_per_cm3": 8.8e+19, "conduction_bottom_at": "near k = (0.33, 0, −0.44)", "distance_to_the_next_conduction_band_of_its_spin_eV": 0.42, "distance_to_the_conduction_bottom_of_the_other_spin_eV": 0.72, "hole_mass_mₑ": 1.5, "hole_masses_by_direction_mₑ": {"at 21° from [101]": 1.0, "along b": 1.7, "at 17° from [10−1]": 2.7}, "hole_density_of_states_mass_mₑ": 1.6, "effective_density_of_valence_states_at_300_K_per_cm3": 4.9e+19, "valence_top_at": "near k = (0.5, 0, 0.39)", "distance_to_the_next_valence_band_of_its_spin_eV": 0.44, "distance_to_the_valence_top_of_the_other_spin_eV": 0.31}, "structure": {"cell": {"a": 6.575, "b": 6.484, "c": 6.102, "beta": 91.35}, "sites": [["Bi", "2a", 0, 0, 0], ["Fe", "2c", 0, 0, 0.5], ["Cr", "4i", 0.4956, 0, 0.7382], ["O", "4i", 0.3171, 0, 0.5068], ["O", "4i", 0.32, 0, 0.0035], ["O", "8j", 0.002, 0.2061, 0.7378]], "relaxed_in": "r²SCAN+U (U = 2.5 eV on Fe and 1 eV on Cr)", "starting_structure": "a calculated one from the Alexandria database"}, "ground_state": {"method": "r²SCAN+U", "program": "dft", "energy_above_hull_meV_per_atom": 118, "magnetic_order": "ferrimagnetic"}, "notes_on_the_results": {"notes": ["HSE06 puts the conduction bottom at zone-boundary point k = (1, 0, 0), so the electrons' masses may differ from these.", "The gap of these bands, 0.24 eV, is well under HSE06's, 1.61, but HSE06 can overstate the gaps of such compounds, so either may be the nearer.", "The real crystal may be a metal, without these band edges."]}, "run_times": {"this_property": ["r²SCAN+U single point with band energies, 6 runs (12 atoms, 300 k-points, spin-polarised): from 14 s (bands at 2 k-points) to 24 s (bands at 320 k-points) on 16 vCPUs (AMD EPYC), summing to 2.0 min.", "BoltzTraP2, band interpolation and Boltzmann transport (12 atoms, 5 bands, 614 irreducible k-points): 13 s on 4 vCPUs (AMD EPYC).", "Together these used 32 vCPU-minutes."]}}